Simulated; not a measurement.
{"formula": "Sc4HfAl5", "space_group": "P4/mmm", "property": "orbital make-up of the electronic states", "method": {"name": "r²SCAN, with Löwdin's projections of the states", "program": "our DFT code", "known_error": "In our tests on 61 crystals, our DFT code and VASP agreed within 0.05 eV on a centre and 1 point on a share nine times in ten, but another choice of orbitals often changes a share by 10 to 60% of itself, and typically moves a centre by 0.1 eV, or by 0.3 for an early metal's d and 0.7 for a metal's p."}, "notes": ["Our DFT code projects the states on free atoms' orbitals, made orthogonal by Löwdin's method, and our own script averages over energy, so counts and shares are approximate.", "A shell's centre is the mean energy of the middle 80% of its filled states, over all its element's atoms, and its marks are the means around their 10% and 90% points. Its count includes its share of the bonds, so a formally empty shell has one too.", "Energies are from the Fermi level, and states are counted down to −17 eV. A shell may have gaps between its marks, so its centre is a mean and needn't be a level. Weight in a distant band can pull a mark far out, and the centre too.", "Densities of states are of both spins, and are converged to about 5%, except beside narrow peaks and in dips. Those at the Fermi level are averaged over about 0.1 eV, so beside a steep edge they take in its tail.", "The rest of the states lies in shells that aren't named, such as most elements' outer s, or in no orbital, as between the atoms. Most metals' empty p shells aren't projected on, so their neighbours' counts and shares take in part of that weight.", "The d shell of Sc is wide enough to take in part of the neighbours' states, so its weight in the filled states and at the Fermi level can be too high.", "These states are calculated without spin–orbit coupling, which would split Hf 5d."], "caution": "The crystal's structure or ground state is in some doubt; see the notes after the results.", "structure": {"cell": {"a": 3.037, "c": 20.793}, "sites": [["Sc", "2g", 0, 0, 0.1991], ["Sc", "2g", 0, 0, 0.3996], ["Hf", "1a", 0, 0, 0], ["Al", "1d", 0.5, 0.5, 0.5], ["Al", "2h", 0.5, 0.5, 0.0979], ["Al", "2h", 0.5, 0.5, 0.2994]], "relaxed_in": "r²SCAN", "starting_structure": "a calculated one from the Alexandria database"}, "values": {"filled_shells": {"Sc 3d": {"electrons_per_atom": 1.9, "centre_eV": -1.63, "lower_mark_eV": -4.4, "upper_mark_eV": -0.3}, "Hf 5d": {"electrons_per_atom": 3.2, "centre_eV": -2.06, "lower_mark_eV": -5.1, "upper_mark_eV": -0.4}, "Al 3p": {"electrons_per_atom": 2.4, "centre_eV": -2.61, "lower_mark_eV": -6.0, "upper_mark_eV": -0.8}}, "states_at_the_fermi_level_per_eV_per_atom": 0.59, "mean_states_per_eV_per_atom_in_ranges_from_the_fermi_level": {"−1.5 to 0 eV": 0.6, "−0.3 to 0 eV": 0.53, "0 to 0.3 eV": 0.64, "0 to 1.5 eV": 0.7}, "shares_at_the_fermi_level_percent": {"Sc 3d": 55, "Al 3p": 21, "Hf 5d": 15, "the rest": 8}, "states_at_the_fermi_level_per_eV_per_atom_of_its_element": {"Sc 3d": 0.81, "Hf 5d": 0.9, "Al 3p": 0.25}}, "ground_state": {"method": "r²SCAN", "program": "our DFT code", "energy_above_hull_meV_per_atom": 22, "magnetic_order": "antiferromagnetic", "kind_of_order_is_decided_in_this_method": false}, "notes_on_the_results": {"notes": ["Within 1.5 eV of the Fermi level the density of states, per eV and atom and averaged over about 0.1 eV, is highest (0.87) at +0.65 eV. Within 1.5 eV of the Fermi level it is lowest (0.46) at −0.60 eV.", "The remaining notes are on the crystal's structure and ground state.", "The magnetic order is undecided, since the lowest states are too close to rank with confidence. DFT often gives a metal weak moments that the real one lacks, so this one's may not be real."]}, "run_times": {"this_property": ["Our DFT code, r²SCAN single point with density of states (10 atoms, 432 k-points, 1,936-point k-mesh for the density of states, spin-polarised): 66 s on 16 vCPUs (AMD EPYC)."]}}